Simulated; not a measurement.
{"formula": "Na2AgPSe4", "space_group": "I-4", "property": "Bader charges", "method": {"name": "r²SCAN+rVV10, with Bader's analysis of the density", "program": "our DFT code", "known_error": "In our tests on over 100 crystals, our DFT code's and VASP's mean charges of an element differed by 0.01 e in the median, and by about 0.3 e at most, in perchlorates, where our DFT code's match a calculation with all the electrons."}, "notes": ["A Bader charge is not an oxidation state: in a salt it's usually smaller, and in an alloy it also counts how the atoms share the space.", "Our own script averages the atoms' charges, and gives any maximum of the density on a bond between two like atoms of a non-metal or metalloid to those atoms.", "The remaining notes are on the crystal's structure and ground state.", "r²SCAN+rVV10 puts Cu's and Ag's filled d levels too high, so such a compound's gap is typically 0.6 to 1.1 eV too narrow, and can close."], "values": {"mean_charges_e": {"Na": 0.87, "Ag": 0.31, "P": 0.53, "Se": -0.64}, "mean_basin_volumes_Å3": {"Na": 10.6, "Ag": 24.4, "P": 14.9, "Se": 34.8}}, "structure": {"cell": {"a": 7.344, "c": 7.401}, "sites": [["Na", "2a", 0, 0, 0], ["Na", "2c", 0, 0.5, 0.25], ["Ag", "2b", 0, 0, 0.5], ["P", "2d", 0, 0.5, 0.75], ["Se", "8g", 0.1652, 0.3117, 0.5822]], "relaxed_in": "r²SCAN+rVV10", "starting_structure": "a calculated one from the Alexandria database"}, "ground_state": {"method": "r²SCAN+rVV10", "program": "our DFT code", "energy_above_hull_meV_per_atom": 35, "magnetic_order": "none"}, "run_times": {"this_property": ["Our DFT code, r²SCAN+rVV10 single point with Bader charges (8 atoms, 192 k-points): 30 s on 4 vCPUs (Intel Xeon)."]}}